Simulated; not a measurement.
{"what": "Modifying a surface, as before an etch: O replaced by 2 F, on bare monoclinic HfO₂(-111)", "coverage": "9 exchanges in the cell, which is 6.9 per nm², or 3 for each (1×1) cell of the unreconstructed face", "series": "The coverage changes, through 1, 2, 4, 7, 9 and 14 in the cell.", "method": "Plane-wave PAW DFT in our DFT code, with a smooth cutoff centred on 570 eV, a Γ-centred 2×2 mesh, a dipole correction, and Gaussian smearing of 0.02 eV, extrapolated to zero. Slabs and gases were relaxed in r²SCAN+rVV10. RPBE, rev-vdW-DF2 and HSE06 are single points on the r²SCAN+rVV10 structures and lattice, and of those only rev-vdW-DF2 has dispersion. The cell keeps the untreated lattice, so a modified layer can be strained. Energies have no zero-point, thermal or spin–orbit terms, and none is a barrier. Each slab's energy had a search for lower electronic states, spin-polarised ones included (a lighter one in HSE06). Each gas is the lowest of a few shapes, in each functional's own lowest spin, which needn't be the measured ground state.", "starting_surface": "Hf₃₆O₇₂, over 131.0 Å². The slab was cut from the bulk crystal, with 3 trilayers, of which the lowest is held. Its back is bare and relaxed.", "search": "Basin hopping with short anneals, on the learned potentials PET-MAD-XS and PET-MAD-S (1.6), which have no spin, tried 29,650 structures, with the added atoms on the surface, in its bonds and beneath it. From the lowest, 200 more were tried on another learned potential. The lowest structures on like materials, at a neighbouring coverage (after a further search) and with other added elements were also tried here, first on a learned potential. The surface's own atoms could move, but none was added or lost beyond the exchange, which fixes only the net composition. A structure didn't count if a molecule had come off, if two like added atoms had bonded, if one lay among the held atoms, or if it stood over 6 Å above the starting top. DFT calculated 20 of them and relaxed 18, with PET-MAD-S choosing the optimiser's steps. The lowest in this cell needn't be the real surface's form, nor one that it can reach.", "known_errors": "This surface's values haven't been checked against measurements. On elemental metals, r²SCAN+rVV10 overbound 14 measured adatoms by a mean 12% of their bonds (0.41 eV), and RPBE erred by 5%. Against nine measured enthalpies of reactions among main-group gases, the bare electronic energies were off by a mean 2% (0.16 eV) in r²SCAN+rVV10, 8% in RPBE, 5% in rev-vdW-DF2 and 2% in HSE06. Against four of tungsten's fluorides, which also lack spin–orbit coupling, r²SCAN+rVV10 overbound by a mean 7% (0.9 eV). Removal energies haven't been checked against measurements, and aren't etch rates. They can jump by several eV between coverages, with how well the hole heals. Of about 1,600 whose remaining atoms another calculation also reached, a fifth were over 10% lower with the rest in its lowest known form. RPBE's removal energies can be far below the others'. In one test each on Si, TiN and HfO₂, relaxing the slabs in RPBE at its own volume raised them by 1, 5 and 19% (up to 0.65 eV), which closed under a fifth of that difference. A second search, twice as hard and from another seed, ended over 0.05 eV a cell above or below the first in 3 of 78 plain overlayers, and in 33 of 76 rebuilt layers. Those 33 differed by a median 3% of the mean reaction energy (0.04 eV), and four by over 10%. On the same structures and one k-point, VASP differed from our DFT code by a mean 0.7% in both 173 reaction energies (0.01 eV) and 100 removal energies (0.03 eV). Lower structures can still have been missed. A rebuilt layer's shift of levels depends on the structure that its search ended in, which all the methods share. In 76 such layers a second search moved it by a mean 22% (0.24 eV) in r²SCAN+rVV10, and by up to 2 eV, with a change of sign. It moved 78 plain overlayers' shifts by a mean 4%, and seven of those by 0.05 to 0.5 eV.", "lowest_structure_in_r²SCAN+rVV10": "Back bonds broken in the cell, besides those of the atoms that were exchanged: 0. Added atoms that lie beneath a neighbour: 6.", "reaction_energies_eV (negative is downhill)": [{"reaction": "O(surface) + 2 HF(g) → 2 F(surface) + H₂O(g)", "mean_from_the_starting_surface": {"r²SCAN+rVV10": -1.92, "RPBE": -1.34, "rev-vdW-DF2": -1.64, "HSE06": -1.64}, "methods_on_its_sign": "they agree", "mean_from_7_to_9_in_the_cell": {"r²SCAN+rVV10": -1.4, "RPBE": -1.1, "rev-vdW-DF2": -1.2, "HSE06": -1.17}}, {"reaction": "O(surface) + F₂(g) → 2 F(surface) + 1/2 O₂(g)", "mean_from_the_starting_surface": {"r²SCAN+rVV10": -5.06, "RPBE": -4.38, "rev-vdW-DF2": -4.64, "HSE06": -4.83}, "methods_on_its_sign": "they agree"}], "taking_off_an_atom": {"about": "The energy to take one atom of the surface into the gas, alone or with ligands from within 5 Å. PET-MAD-S ranked up to 12 unlike atoms that have enough within that reach, mostly with only their own and the nearest others, and DFT relaxed what the easiest of those left behind. That had no further search, so each value is an upper bound on its reaction's energy in this cell. A lone atom was taken from a modified site. Bonds and moves are net changes, since a like atom can drop into the hole. Only these products were tried.", "from_this_surface": [{"leaves_as": "HfF₄(g)", "its_unpaired_electrons_in_r²SCAN+rVV10": 0, "energy_eV": {"r²SCAN+rVV10": 4.85, "RPBE": 1.85, "rev-vdW-DF2": 3.94, "HSE06": 3.48}, "methods_on_the_sign": "they agree", "bonds_cut": {"Hf–O": 5, "Hf–F": 5}, "its_ligands": "It had 2 of its 4 ligands, but by the net change it left 1 of those behind, and took 3 from other atoms.", "atoms_tried": 4, "largest_move_of_the_rest_Å": 0.71}]}, "the_modified_layer": {"about": "All in r²SCAN+rVV10, as means over each group. For the surface's own atoms, two numbers are the values before and after the modification. Bonds are judged by distance. A back bond joins two of the starting surface's atoms, other than H and terminal groups, and counts as broken once it's 25% longer or another atom has gone into it. ICOHP (more negative for a stronger covalent bond, and not a bond energy) and the bond order ICOBI come from our DFT code's own, still provisional projection, and compare only between bonds of the same elements. Bader's charges are left out where their basins are in doubt. Löwdin's depend on the projection, and show only trends.", "added_atoms": [{"atoms": "6 F, bonded to 2 Hf", "height_over_those_Å": 1.05, "Bader_charge_e": -0.74, "Löwdin_charge_e": -0.42, "F–Hf": {"length_Å": 2.127, "range_Å": [2.0, 2.34], "ICOHP_eV": -4.13, "ICOBI": 0.42}}, {"atoms": "6 F, bonded to 1 Hf", "height_over_those_Å": 1.84, "Bader_charge_e": -0.67, "Löwdin_charge_e": -0.39, "F–Hf": {"length_Å": 1.883, "ICOHP_eV": -7.56, "ICOBI": 0.91}}, {"atoms": "6 F, bonded to 3 Hf, with at least one of those over 0.6 Å above it", "height_over_those_Å": -0.25, "Bader_charge_e": -0.8, "Löwdin_charge_e": -0.46, "F–Hf": {"length_Å": 2.268, "range_Å": [2.14, 2.47], "ICOHP_eV": -2.77, "ICOBI": 0.27}}], "lowest_and_highest_added_atom_over_the_starting_top_Å": [-2.49, 1.39], "mean_distance_to_the_nearest_like_added_atom_Å": {"F": 2.48}, "the_surface's_atoms": [{"atoms": "3 Hf, bonded to 1 F of the added atoms", "rise_Å": -0.07, "Bader_charge_e": [2.73, 2.74], "change_of_Löwdin_charge_e": 0.03, "back_bonds_an_atom": {"before": 7.0, "kept": 6.0, "lost_in_the_exchange": 1.0}, "kept_back_bonds": {"to": "O", "length_Å": [2.153, 2.124], "ICOHP_eV": [-4.29, -4.61], "ICOBI": [0.504, 0.544]}}, {"atoms": "9 Hf, bonded to 2 F of the added atoms", "rise_Å": 0.01, "Bader_charge_e": [2.69, 2.76], "change_of_Löwdin_charge_e": 0.06, "back_bonds_an_atom": {"before": 6.3, "kept": 5.0, "lost_in_the_exchange": 1.3}, "kept_back_bonds": {"to": "O", "length_Å": [2.139, 2.129], "ICOHP_eV": [-4.5, -4.54], "ICOBI": [0.551, 0.539]}}, {"atoms": "3 Hf, bonded to 5 F of the added atoms", "rise_Å": 0.44, "Bader_charge_e": [2.69, 2.82], "change_of_Löwdin_charge_e": 0.17, "back_bonds_an_atom": {"before": 6.0, "kept": 3.0, "lost_in_the_exchange": 3.0}, "kept_back_bonds": {"to": "O", "length_Å": [2.203, 2.172], "ICOHP_eV": [-3.9, -4.2], "ICOBI": [0.468, 0.507]}}], "broken_back_bonds_in_the_cell": 0}, "levels_eV": {"about": "The edges are the highest filled and lowest empty levels on the mesh, from the vacuum over the top face. The whole slab's are often states of its untreated back. They are a thin slab's, which may be surface states, and aren't the bulk's ionisation energy or electron affinity.", "edges": {"r²SCAN+rVV10": {"before": {"whole_slab": [-6.84, -2.36]}, "after": {"whole_slab": [-9.44, -4.94]}}, "HSE06": {"before": {"whole_slab": [-7.53, -1.91]}, "after": {"whole_slab": [-10.33, -4.69]}}}, "rise_of_the_vacuum_level_over_the_held_atoms'_potential": {"r²SCAN+rVV10": 2.6, "RPBE": 2.5, "rev-vdW-DF2": 2.43, "HSE06": 2.81}}, "other_structures": {"others_that_r²SCAN+rVV10_relaxed_to_within_0.01_to_0.2_eV_a_cell": 2, "some_with_other_sites_or_bonds (which needn't be the next lowest)": [{"r²SCAN+rVV10_energy_above_this_one_eV_a_cell": 0.19, "added_atoms": "8 F bonded to 2 Hf; 5 F bonded to 1 Hf; 5 F bonded to 3 Hf, with at least one of those over 0.6 Å above it. Broken bonds of the surface's own: 0."}, {"r²SCAN+rVV10_energy_above_this_one_eV_a_cell": 1.03, "added_atoms": "9 F bonded to 1 Hf; 6 F bonded to 3 Hf; 3 F bonded to 2 Hf. Broken bonds of the surface's own: 0."}]}, "structure": {"about": "Relaxed in r²SCAN+rVV10, in Cartesian Å, and without its 39 deepest atoms.", "cell": [[11.87, 0.0, 0.0], [-4.945, 11.033, 0.0], [0.0, 0.0, 28.0]], "added": ["F -0.68 11.02 12.17", "F 4.93 7.34 12.17", "F -1.34 3.67 12.17", "F 10.21 0.05 11.59", "F 4.61 3.73 11.59", "F -1.00 7.41 11.59", "F 2.74 6.53 11.02", "F 8.35 2.85 11.02", "F -2.86 10.21 11.02", "F 1.03 9.86 10.66", "F 6.63 6.18 10.66", "F 0.37 2.50 10.66", "F 9.84 1.63 9.59", "F 4.24 5.31 9.59", "F -1.37 8.98 9.59", "F 6.04 6.54 8.29", "F -0.22 2.86 8.29", "F 0.44 10.21 8.29"], "others": ["O 3.14 1.69 10.31", "O 3.80 9.05 10.31", "O 9.41 5.37 10.31", "Hf -0.77 10.96 10.31", "Hf 4.84 7.28 10.31", "Hf -1.43 3.60 10.31", "O 5.63 1.42 9.88", "O 6.29 8.78 9.88", "O 0.03 5.10 9.88", "Hf 5.13 10.55 9.77", "Hf 4.47 3.19 9.77", "Hf -1.13 6.87 9.77", "Hf 1.89 5.74 9.39", "Hf 7.50 2.06 9.39", "Hf -3.71 9.41 9.39", "O 0.15 0.15 9.28", "O 0.81 7.51 9.28", "O 6.42 3.83 9.27", "Hf 1.50 1.70 9.18", "Hf 2.16 9.06 9.18", "Hf 7.76 5.38 9.18", "O 2.41 3.73 8.92", "O 8.02 0.05 8.92", "O -3.19 7.40 8.92", "O 3.24 7.29 8.60", "O 8.84 3.62 8.60", "O -2.37 10.97 8.60", "O 5.09 10.17 7.61", "O 4.43 2.81 7.61", "O -1.17 6.49 7.61", "O -3.98 9.28 7.26", "O 1.63 5.60 7.26", "O 7.23 1.92 7.26", "O 7.97 5.54 7.07", "O 1.71 1.86 7.07", "O 2.37 9.22 7.07", "Hf 8.41 0.10 6.78", "Hf -2.80 7.45 6.78", "Hf 2.80 3.78 6.78", "O 4.07 5.37 6.60", "O 9.67 1.69 6.60", "O -1.54 9.04 6.60", "Hf -2.67 10.88 6.50", "Hf 8.54 3.52 6.50", "Hf 2.93 7.20 6.50", "Hf 0.36 9.60 6.21", "Hf 5.97 5.93 6.21", "Hf -0.30 2.25 6.21", "O -1.39 4.09 6.18", "O 4.87 7.77 6.17", "O 4.21 0.41 6.17", "Hf 5.46 2.03 6.06", "Hf 6.12 9.39 6.06", "Hf -0.14 5.71 6.06", "O 6.49 3.95 5.72", "O 0.23 0.28 5.72", "O 0.89 7.63 5.72", "O 1.03 3.84 5.50", "O 6.64 0.16 5.50", "O 7.30 7.52 5.50"]}, "run_times": ["r²SCAN+rVV10 relaxation of the starting surface in our DFT code, with other functionals' single points (108 atoms): 774 s on 16 vCPUs (AMD EPYC).", "r²SCAN+rVV10 relaxations of a gas in our DFT code, with other functionals' single points, 5 runs (2 to 5 atoms): 143 to 1,851 s each on 8 vCPUs (AMD EPYC).", "relaxations with the treatment undone, on the learned potential PET-MAD-S (1.6): 129 s on 16 vCPUs (AMD EPYC).", "HSE06 single points in our DFT code, from r²SCAN+rVV10's states (108 atoms): 64 s on one H200.", "basin hopping on the learned potentials PET-MAD-XS and PET-MAD-S (1.6), 3 runs (117 atoms): 3,947 to 5,855 s each on 16 vCPUs (AMD EPYC).", "random changes to structures, with no calculation: 7 s on 4 vCPUs (AMD EPYC).", "relaxations with a learned potential, and not DFT, 4 runs (117 atoms): 2 to 45 s each on one shared H100.", "r²SCAN+rVV10 relaxations of a coverage's candidates in our DFT code, with other functionals' single points (117 atoms): 3,358 s on 16 vCPUs (AMD EPYC).", "r²SCAN+rVV10 relaxations of the surfaces that products leave behind, in our DFT code, with other functionals' single points (112 atoms): 833 s on 16 vCPUs (AMD EPYC).", "HSE06 single points in our DFT code, from r²SCAN+rVV10's states (117 atoms): 118 s on one H100."]}